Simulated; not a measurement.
{"formula": "CsFeGaF6", "space_group": "C2", "property": "relaxed structure and formation energy", "method": {"name": "r²SCAN+U (U = 2.5 eV on Fe)", "program": "dft", "known_error": "On oxides and halides with a U in our tests, it missed measured formation enthalpies by 0.03 eV per atom and volumes by 1% on average. Its competing phases and elements may have used any of our builds. Put on one zero, their energies agreed within 0.13 meV per atom in nine of ten, but about one magnetic run in fifty ended in another state."}, "notes": ["A learned potential took the relaxation's first steps, and DFT finished it. No distortion of lower symmetry was looked for, except any that an order of spins or orbitals brings, so the crystal may be unstable against one.", "The hull is built from a list of measured and predicted phases of these elements, in the same method. Most of those were relaxed by a learned potential and then loosely by DFT, which in a few left the potential's cell as it was.", "The energies of the metals with a U, and of O₂, F₂ and Cl₂, each have a shift that is fitted to measured formation enthalpies.", "In our tests on fluorides of Cr and Co, the method favoured the metal's higher valence by about 0.2 eV per metal atom, which bears on the energy above the hull.", "A label such as F1 counts that element's sites, in the structure's order.", "The crystal's structure is within 0.1 Å of space group P312.", "The formation energy is relative to bcc Cs, Fe's fitted energy, α-Ga and F₂'s fitted energy.", "In our tests on five chlorides and bromides, the gap in r²SCAN with a U was up to 1.5 eV too narrow. We have tested no fluoride, whose gap may be several eV too narrow.", "r²SCAN+U can choose the wrong magnetic order, or give one to a crystal that really has none.", "With a U, an order of the d orbitals can distort a crystal far more than it really does."], "caution": "Some of these results are doubtful; see the notes after them.", "structure": {"cell": {"a": 5.37, "b": 9.363, "c": 6.459, "beta": 90.05}, "sites": [["Cs", "2a", 0, 0, 0], ["Fe", "2b", 0, 0.3331, 0.5], ["Ga", "2b", 0, 0.666, 0.5], ["F", "4c", 0.1141, 0.511, 0.3339], ["F", "4c", 0.1697, 0.7989, 0.3303], ["F", "4c", 0.2059, 0.1836, 0.3368]], "relaxed_in": "r²SCAN+U (U = 2.5 eV on Fe)", "before_relaxation": {"source": "a calculated one from the Alexandria database", "space_group": "P312", "cell": {"a": 5.482, "c": 6.461}, "sites": [["Cs", "1a", 0, 0, 0], ["Fe", "1d", "1/3", "2/3", 0.5], ["Ga", "1f", "2/3", "1/3", 0.5], ["F", "6l", 0.3981, 0.0238, 0.6692]]}}, "values": {"formation_energy_eV_per_atom": -2.859, "energy_above_hull_meV_per_atom": 44, "band_gap_eV": 3.02, "gap_is_direct": false, "least_direct_gap_eV": 3.22, "density_g_per_cm3": 3.81, "volume_Å3_per_atom": 18.04, "magnetic_order": "ferromagnetic", "kind_of_order_is_decided_in_this_method": false, "net_moment_μB_per_formula_unit": 4.0, "dimensions_of_bonding": 3, "is_polar": false, "nearest_neighbours_Å": {"Ga–F": 1.89, "Fe–F": 2.07, "Cs–F": 2.98}, "neighbours": {"Cs": "6 F (2 at 2.98 and 4 at 2.99 Å)", "Fe": "6 F (4 at 2.07 and 2 at 2.11 Å) [FeF₆ octahedron, angles 73 to 98°]", "Ga": "6 F (2 at 1.89 and 4 at 1.91 Å) [GaF₆ octahedron, angles 81 to 98°]", "F1": "1 Ga at 1.91 Å, 1 Fe at 2.07 Å (Ga–F–Fe 103°) and 1 Cs at 2.99 Å", "F2": "1 Ga at 1.89 Å, 1 Fe at 2.11 Å (Ga–F–Fe 102°) and 1 Cs at 2.99 Å", "F3": "1 Ga at 1.91 Å, 1 Fe at 2.07 Å (Ga–F–Fe 103°) and 1 Cs at 2.98 Å"}, "shortest_distances_of_other_pairs_Å": {"Fe–Ga": 3.11}, "lowest_mixture_of_other_formulas": [{"formula": "CsGaF4", "space_group": "Pmmn", "share_of_atoms": 0.667, "formation_energy_eV_per_atom": -3.042, "structure_is_by_analogy": true}, {"formula": "FeF2", "space_group": "P4_2/mnm", "share_of_atoms": 0.333, "formation_energy_eV_per_atom": -2.537, "structure_is_from": "the Materials Project"}], "energy_above_that_mixture_meV_per_atom": 15}, "notes_on_the_results": {"notes": ["Another state ties with parallel spins, which are shown by convention.", "The lowest orders that were compared lie within 1 meV per magnetic atom of each other, so in this method the crystal would order only below about 10 K, if at all, unless other pairs of spins couple more strongly.", "The crystal's relaxation began in space group P312 with 9 atoms in the primitive cell, and didn't keep that symmetry.", "Through its 6 F, Fe shares edges with 3 Ga. Through its 6 F, Ga shares edges with 3 Fe. That count leaves out Cs.", "The crystal lies 44 meV per atom above another structure of this formula, one built by analogy with a form of CsAgFeF₆, in space group Imma. That structure has a formation energy of −2.902 eV per atom and 15.6 Å³ per atom, and is listed with 36 atoms in its primitive cell. On its own mesh of k-points, that structure's gap is 2.9 eV in r²SCAN+U (a full calculation may find another magnetic order, and a gap that differs by about 1 eV).", "The magnetic order is undecided, since the lowest states are too close to rank with confidence.", "The gap depends on the order: in r²SCAN+U and on the same k-points, another state, with opposed spins and no net moment, has a gap that is 0.07 eV wider.", "Occupations of the d shells' natural orbitals, out of 1 for each spin, with U = 2.5 eV on Fe: Fe, majority 1.00 × 5 and minority 0.99, 0.08, 0.07, 0.03 × 2.", "The electrons with a U may settle in several states, and this is the lowest that a search found in this cell. The orbitals with a U have less symmetry than the starting structure, and the atoms were free to follow.", "The band gap runs from the top of the valence bands at a point near k = (0.59, 0.03, 0.34) in the minority spin to the bottom of the conduction bands at Γ in the other. The least direct gap within one spin lies at Γ. Here k is in the reciprocal axes of the conventional cell."]}, "run_times": {"relaxation_and_ground_state": ["The learned potential PET-OMat, first guess at the structure, which DFT may not use (9 atoms): 10 s on 4 vCPUs (AMD EPYC).", "r²SCAN+U single point, 17 runs: from 7 s (9 atoms, 45 k-points, light settings) to 38 s (9 atoms, 36 k-points, spin-polarised, light settings) on 4 vCPUs (Intel Xeon), summing to 6.4 min.", "r²SCAN+U single point (18 atoms, 147 k-points, spin-polarised): 15 s on 16 vCPUs (AMD EPYC).", "r²SCAN+U search for the lowest filling of the orbitals, 3 runs (9 atoms, spin-polarised, light settings): from 26 s to 92 s (both of those: 3×3×3 k-mesh) on 4 vCPUs (Intel Xeon), summing to 3.5 min.", "r²SCAN+U relaxation (9 atoms, 81 k-points, spin-polarised, 6 steps): 85 s on 4 vCPUs (Intel Xeon).", "r²SCAN+U relaxation, 4 runs (9 atoms, spin-polarised): from 16 s (60 k-points, 7 steps) to 29 s (294 k-points, 2 steps) on 16 vCPUs (Intel Xeon), summing to 93 s.", "r²SCAN+U single point with band energies, 2 runs (9 atoms, 294 k-points, spin-polarised): 18 s (bands at 115 k-points) and 20 s (bands at 22 k-points) on 16 vCPUs.", "Together these used 85 vCPU-minutes."]}}